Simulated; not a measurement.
{"formula": "RuIn3", "space_group": "P4_2/mnm", "property": "sound speeds, the Debye temperature, and rough estimates of the thermal conductivity", "method": {"name": "Christoffel's equation for sound, starting from the crystal as relaxed in LDA", "program": "dft", "run_in": "LDA", "by_quantity": ["Debye temperature, longitudinal speed of sound, transverse speed of sound: LDA, from the elastic constants"], "in_general": "The elastic constants, from strained cells in the ground state's own method, give the speeds and the Debye temperature. Cahill's model gives the conductivity of a glass, and Slack's formula a rough one for the crystal, with no scattering calculated and the anharmonicity guessed from Poisson's ratio. In our test on 51 measured crystals, with r²SCAN's elastic constants, Slack's was typically off by a factor of 2.6, either way. The ground state's own program gives the stresses. Our own scripts fit the elastic constants to them, and apply the published formulas."}, "values": {"longitudinal_sound_speed_of_a_polycrystal_in_km/s": 4.56, "shear_sound_speed_of_a_polycrystal_in_km/s": 2.56, "Debye_mean_of_the_sound_speeds_in_km/s": 2.83, "highest_sound_speed_in_any_direction_in_km/s": 4.8, "lowest_sound_speed_in_any_direction_in_km/s": 2.07, "acoustic_impedance_of_a_polycrystal_in_MRayl": 39.4, "Debye_temperature_from_the_elastic_constants_in_K": 303, "least_lattice_thermal_conductivity_at_300_K_by_Cahill's_model_in_W/(m_K)": 0.65, "lattice_thermal_conductivity_at_300_K_by_Slack's_formula_in_W/(m_K)": 5.5}, "structure": {"cell": {"a": 6.915, "c": 7.172}, "sites": [["Ru", "4f", 0.154, 0.154, 0], ["In", "4c", 0, 0.5, 0], ["In", "8j", 0.3437, 0.3437, 0.2629]], "relaxed_in": "LDA", "starting_structure": "a calculated one from the Materials Project"}, "notes_on_the_results": {"notes": ["Sound, from the elastic constants by the DFT code's LDA: in a polycrystal 4.56 km/s lengthwise and 2.56 in shear, from a bulk modulus of 105 GPa, a shear modulus of 56.4 GPa and a density of 8.63 g/cm³. Its acoustic impedance is 39.4 MRayl.", "The three waves' speeds in km/s are 4.57, 2.86 and 2.76 along a; 3.90, 2.86 and 2.86 along c. Over all directions they range from 2.07 to 4.80.", "Debye temperature: 303 K, from a mean speed of 2.83 km/s, which is over the single crystal's directions and weights the slowest waves most.", "Cahill's model gives 0.65 W/(m K) at 300 K for the conductivity that its lattice would have as a glass, which is roughly the least that it could have.", "Slack's formula gives 5.5 W/(m K) at 300 K, for 16 atoms in the primitive cell and a Grüneisen parameter of 1.61, which is only guessed from Poisson's ratio, 0.27. No scattering of phonons was calculated."]}, "run_times": {"this_calculation": ["LDA relaxation in a fixed cell for the elastic constants, 4 runs (16 atoms, 10×10×10 k-mesh): from 65 s to 3.1 min (both of those: 4 steps) on 16 vCPUs (AMD EPYC), summing to 8.1 min."]}}